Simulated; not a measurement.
{"formula": "La2MnFeO6", "space_group": "P-1", "property": "band gap", "method": {"name": "HSE06, without phonons or spin–orbit coupling", "program": "dft", "known_error": "In our tests on 44 magnetic insulators of 3d metals, HSE06 missed the measured gap, mostly an edge of absorption, by 0.7 eV on average, and was usually too wide."}, "notes": ["The least direct gap is taken within one spin.", "Coordinates of k are in the reciprocal axes of the conventional cell.", "The remaining notes are on the crystal's structure and ground state.", "The crystal's structure is within 0.1 Å of space group R-3.", "r²SCAN+U can choose the wrong magnetic order, or give one to a crystal that really has none."], "caution": "The crystal's structure or ground state is in some doubt; see the notes after the results.", "structure": {"cell": {"a": 5.436, "b": 5.448, "c": 5.497, "alpha": 61.3, "beta": 61.51, "gamma": 62.11}, "sites": [["La", "2i", 0.2506, 0.2495, 0.2498], ["Mn", "1a", 0, 0, 0], ["Fe", "1h", 0.5, 0.5, 0.5], ["O", "2i", 0.1697, 0.77, 0.3081], ["O", "2i", 0.2391, 0.695, 0.8281], ["O", "2i", 0.3077, 0.1795, 0.7654]], "relaxed_in": "r²SCAN+U (U = 1.7 eV on Mn and 2.5 eV on Fe)", "starting_structure": "a calculated one from the Open Quantum Materials Database"}, "values": {"band_gap_eV": 1.1, "gap_type": "between opposite spins", "valence_top_at": "zone-boundary point k = (0, 0.5, 0.5)", "conduction_bottom_at": "zone-boundary point k = (0.5, 0.5, 0)", "least_direct_gap_eV": 2.1, "least_direct_gap_at": "zone-boundary point k = (0, 0.5, 0.5)", "sizes_of_the_largest_moments_within_atomic_spheres_μB": {"Fe": 3.34, "Mn": 2.8}}, "ground_state": {"method": "r²SCAN+U", "program": "dft", "energy_above_hull_meV_per_atom": 44, "band_gap_eV": 0.6, "magnetic_order": "ferromagnetic", "kind_of_order_is_decided_in_this_method": false}, "notes_on_the_results": {"notes": ["The valence top is in the minority spin, and the conduction bottom in the other.", "The remaining notes are on the crystal's structure and ground state.", "Started from a learned potential's guess instead, DFT relaxes the crystal into another form, with space group C2/m and 12.24 Å³ per atom, which is 23 meV per atom lower, and which the energy above the hull doesn't count."]}, "run_times": {"this_property": ["HSE06 single point (10 atoms, 4×4×4 k-mesh, spin-polarised): 40 s on 16 vCPUs (AMD EPYC)."]}}